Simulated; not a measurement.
{"formula": "CoRh2Te2", "space_group": "Ibam", "property": "relaxed structure and formation energy", "method": {"name": "r²SCAN", "program": "our DFT code", "known_error": "On magnetic metals in our tests, it missed measured formation enthalpies by 0.08 eV per atom and volumes by 2% on average. Its competing phases and elements may have used any of our builds. Put on one zero, their energies agreed within 0.13 meV per atom in nine of ten, but about one magnetic run in fifty ended in another state."}, "notes": ["A learned potential took the relaxation's first steps, and DFT finished it. No distortion of lower symmetry was looked for, except any that an order of spins or orbitals brings, so the crystal may be unstable against one.", "The values with spin–orbit coupling rest on a further run, with no atom moved and the spins started along c. All the others leave it out. In our tests on six compounds, our DFT code and VASP differed by 0.01 eV per atom on average in the coupling's effect on the formation energy.", "The hull is built from a list of measured and predicted phases of these elements, in the same method. Most of those were relaxed by a learned potential and then loosely by DFT, which in a few left the potential's cell as it was.", "In our tests the cohesive energies of 22 transition metals missed by 0.4 eV per atom on average, and a compound carries its elements' errors in proportion.", "The states at the Fermi level are averaged over about 0.1 eV.", "The formation energy is relative to ferromagnetic fcc Co (lower in r²SCAN than its usual form), fcc Rh and trigonal Te.", "Our list of phases has no other structure of this formula, so none was compared.", "r²SCAN can give a metal moments that are too large, or that the real one lacks, and can choose the wrong order.", "r²SCAN puts the magnetic metals Cr, Fe and Co too low in energy beside many of their compounds, so this crystal's energy above the hull may be too high."], "values": {"formation_energy_eV_per_atom": -0.169, "energy_above_hull_meV_per_atom": 149, "cohesive_energy_eV_per_atom": 4.2, "band_gap_eV": 0.0, "states_at_fermi_level_per_eV_per_atom": 0.6, "unenhanced_sommerfeld_coefficient_mJ_per_K2_per_mol_of_atoms": 1.42, "density_g_per_cm3": 9.96, "volume_Å3_per_atom": 17.34, "magnetic_order": "antiferromagnetic", "kind_of_order_is_decided_in_this_method": true, "net_moment_μB_per_formula_unit": 0.0, "formation_energy_with_spin_orbit_eV_per_atom": -0.156, "band_gap_with_spin_orbit_eV": 0.0, "states_at_fermi_level_with_spin_orbit_per_eV_per_atom": 0.61, "dimensions_of_bonding": 3, "is_polar": false, "nearest_neighbours_Å": {"Co–Te": 2.51, "Rh–Te": 2.58}, "neighbours": {"Co": "4 Te at 2.51 Å, 2 Co at 2.56 Å and 4 Rh at 2.83 Å [CoTe₄ tetrahedron, angles 100 to 119°]", "Rh": "5 Te at 2.58 to 2.89 Å, 2 Co at 2.83 Å and 3 Rh (1 at 2.88 and 2 at 3.08 Å)", "Te": "2 Co at 2.51 Å and 5 Rh at 2.58 to 2.89 Å"}, "lowest_mixture_of_other_formulas": [{"formula": "RhTe", "space_group": "P2_1/c", "share_of_atoms": 0.8, "formation_energy_eV_per_atom": -0.397, "structure_is_by_analogy": true}, {"formula": "Co", "share_of_atoms": 0.2}], "energy_above_that_mixture_meV_per_atom": 149}, "structure": {"cell": {"a": 6.216, "b": 10.905, "c": 5.117}, "sites": [["Co", "4a", 0, 0, 0.25], ["Rh", "8j", 0.1387, 0.3941, 0], ["Te", "8j", 0.2307, 0.1481, 0]], "relaxed_in": "r²SCAN", "before_relaxation": {"source": "a calculated one from the Alexandria database", "space_group": "Ibam", "cell": {"a": 6.271, "b": 10.916, "c": 5.117}, "sites": [["Co", "4a", 0, 0, 0.25], ["Rh", "8j", 0.1358, 0.395, 0], ["Te", "8j", 0.2267, 0.148, 0]]}}, "notes_on_the_results": {"notes": ["Through its 4 Te, Co shares edges with 2 Co and 4 Rh, and corners with 12 Rh. Through its 5 Te, Rh shares edges with 2 Co and 7 Rh, and corners with 6 Co and 6 Rh (Rh–Te–Rh 112 to 176°)."]}, "run_times": {"relaxation_and_ground_state": ["The learned potential PET-OMat, first guess at the structure, which DFT may not use (10 atoms): 7 s on 4 vCPUs (Intel Xeon).", "Our DFT code, r²SCAN single point, 7 runs (10 atoms): from 14 s (256 k-points, light settings) to 45 s (256 k-points, spin-polarised, light settings) on 4 vCPUs (AMD EPYC), summing to 3.5 min.", "Our DFT code, r²SCAN single point, 12 runs (spin-polarised): from 16 s (10 atoms, 576 k-points) to 80 s (20 atoms, 128 k-points, light settings) on 16 vCPUs, summing to 6.6 min.", "Our DFT code, r²SCAN relaxation, 3 runs (spin-polarised): from 14 s (10 atoms, 240 k-points, 8 steps) to 71 s (20 atoms, 252 k-points, 5 steps) on 16 vCPUs (AMD EPYC), summing to 2.1 min.", "Our DFT code, r²SCAN single point with band energies (20 atoms, 252 k-points, bands at 150 k-points, spin-polarised): 54 s on 16 vCPUs (AMD EPYC).", "Our DFT code, r²SCAN single point with density of states (20 atoms, 64 k-points, 512-point k-mesh for the density of states, spin-polarised): 37 s on 16 vCPUs (AMD EPYC).", "Our DFT code, r²SCAN+SOC single point with density of states (20 atoms, 64 k-points, 512-point k-mesh for the density of states): 2.8 min on 16 vCPUs (AMD EPYC).", "Together these used 3.7 vCPU-hours."]}}